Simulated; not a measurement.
{"material": "amorphous SiO₂/largely crystalline HfO₂ with an oxide layer of 75% Sn and 25% Sc", "family": "dipole layers between amorphous silica and largely crystalline hafnia", "design": {"dopant": "Sc", "codopant": "Sn", "share": 75}, "added_cations_1e14_per_cm2": {"Sc": 1.81, "Sn": 5.44}, "method": "Learned potentials made this structure. NEP89 quenched the two films, and PET-MAD relaxed them, and then, with every mass set to 25 u, melted the middle of the stack at 5000 K, held it at 3200 K for 4.5 ps, cooled it to 1400 K in 9 ps and then to 100 K, and relaxed it. r²SCAN at 500 eV (PAW, Γ point, dipole correction) then relaxed it for up to 12 steps, towards 0.12 eV/Å. Atoms tagged 0 stayed where the potentials put them, and those tagged 2 moved as one body. The undoped stacks' and crystalline oxides' values were calculated beforehand in the DFT code, with the same PAW files. A threshold shift is the vacuum step of a blank, which is the same stack with a layer of HfO₂, less this stack's.", "check_against_measurements": "This method missed its check: for six elements, differences between mean shifts were 0.32 V off, where 0.25 was allowed and predicting no change gives 0.44. That supports a large change's direction, and not its size. The other quantities are unchecked. Measured with Sc alone, in other stacks: −0.05 V for a whole film of its oxide, with fixed charge taken out (Adachi et al., ECS Transactions 11(4), 157, 2007). No measured shift was compared for Sn.", "limits": "There is no silicon channel, gate metal or fixed charge, and the layer was put at the interface by hand. The potentials have no explicit long-range electrostatics. PET-MAD's energies favour large dipoles more than r²SCAN's do, so it probably exaggerates differences between layers. The slab's free faces can set its gap. The melt's height is fixed by an assumed volume for each oxide, which the added thickness mostly repeats.", "note": "This is one small glass. Its step scatters from glass to glass by 0.6 to 1.2 V, depending on the layer, so only the mean of many is a prediction. A state's shares are as the DFT code divides it among the atoms, and another division would give other shares.", "zero_of_the_shifts": "The blank only adds HfO₂ to HfO₂, which should shift nothing, yet its vacuum step lies 0.26 ± 0.05 V from that of the stack with no layer, for an unknown cause. So the zero of these shifts is unsure by about that much, and those from the blank were mostly more negative than the measured ones. This layer's mean shift is negative from the blank and positive from the stack with no layer, so the calculation doesn't show which way it moves a threshold.", "threshold_shift_of_all_cells_V": {"mean": -0.063, "standard_error": 0.071, "cells": 120, "mean_from_the_stack_with_no_layer": 0.221}, "r2SCAN": {"vacuum_step_hafnia_less_silica_eV": -0.35, "slab_gap_eV": 2.671, "highest_filled_state_shares": {"O": 0.95, "Si": 0.0, "Hf": 0.05, "Sn": 0.0, "Sc": 0.0}, "lowest_empty_state_shares": {"O": 0.6, "Si": 0.05, "Hf": 0.02, "Sn": 0.32, "Sc": 0.01}, "threshold_shift_V": -0.666, "largest_force_left_eV_per_angstrom": 1.059, "dopants": {"Sc": {"effective_coordination_number": 4.24, "oxygen_bond_angstrom": 2.036, "share_of_its_oxygens_on_Si": 0.45, "share_of_its_oxygens_on_Hf": 0.64}, "Sn": {"effective_coordination_number": 4.51, "oxygen_bond_angstrom": 1.998, "share_of_its_oxygens_on_Si": 0.52, "share_of_its_oxygens_on_Hf": 0.39}}, "Si_O_Si_bridges": 40, "oxygens_on_one_Si": 15, "O_O_bonds": 0}, "structure_from_the_learned_potentials": {"cell_angstrom": [10.5, 10.5, 29.0], "elements": "O Si O O O Si Si Si Si O O Si O O O O Si O O O O O O Si O Si O O O O O Si O O O O Si O O Si O O Si O Si Si O O O Si Si Si Si O Si Si O Si O O O Si Si O O O O O O O O O O Hf O O O Hf Hf Hf O O O Hf O O O O Hf Hf Hf Hf O Hf Hf O O O O O Hf Hf O O O Hf Hf Hf O O O O O O O Hf O O O O O O O Hf O O Hf Hf Hf O O Hf O O O O Hf O O O O O O Hf O O Sn O O Sn O Sn O Sn O Sc Sn O O Sc Sn O O O O O O", "tags": "10011101111111000001100011010111011110101011100001010001110100000111000122221112212121111111212211222121222122221112111221121212211122112211221211111111111111111111111", "positions_angstrom": [[3.701, 9.183, 14.048], [4.524, 10.298, 5.75], [1.972, 4.996, 6.296], [2.987, 10.371, 9.612], [3.409, 4.568, 11.042], [2.028, 2.584, 14.378], [3.104, 3.962, 6.866], [8.463, 6.364, 11.172], [5.585, 10.331, 11.228], [1.027, 8.662, 10.077], [8.082, 7.728, 11.961], [1.724, 10.054, 10.556], [2.321, 3.282, 15.819], [7.084, 3.457, 10.548], [4.598, 0.019, 7.388], [3.506, 0.895, 5.086], [0.924, 6.164, 6.761], [7.426, 4.479, 6.143], [9.435, 8.549, 8.46], [0.232, 8.078, 14.283], [6.702, 0.982, 11.27], [1.912, 10.171, 6.691], [0.801, 6.593, 8.33], [9.848, 1.529, 6.094], [3.127, 1.323, 14.062], [0.325, 7.239, 15.674], [3.828, 8.836, 5.526], [9.055, 2.073, 11.53], [4.62, 3.964, 6.199], [2.355, 3.708, 13.239], [4.498, 6.666, 9.716], [0.026, 7.648, 9.307], [3.237, 8.404, 8.044], [0.514, 1.997, 14.251], [7.548, 5.352, 15.188], [5.427, 8.23, 16.222], [3.277, 10.425, 13.13], [7.57, 10.186, 7.343], [7.048, 2.827, 13.173], [2.565, 8.672, 6.57], [9.547, 10.066, 12.116], [9.697, 3.078, 6.501], [7.465, 2.352, 11.661], [5.957, 9.111, 12.2], [6.874, 8.081, 12.947], [2.15, 1.126, 5.97], [9.974, 0.565, 7.407], [9.91, 5.659, 6.377], [6.497, 2.114, 6.73], [3.79, 5.326, 9.671], [7.138, 0.727, 6.16], [9.639, 0.689, 10.95], [8.919, 4.444, 6.849], [8.658, 4.427, 8.467], [4.135, 9.626, 8.673], [7.31, 4.525, 9.365], [5.372, 9.695, 9.743], [3.459, 4.786, 12.707], [6.092, 4.233, 8.345], [0.661, 0.782, 10.427], [2.488, 2.455, 6.865], [8.942, 10.105, 8.225], [6.124, 3.7, 6.802], [1.508, 7.546, 6.087], [8.492, 1.073, 5.315], [7.348, 5.988, 10.048], [8.726, 0.216, 9.698], [9.853, 6.691, 10.436], [3.309, 4.565, 8.331], [6.03, 0.002, 5.214], [0.724, 1.404, 5.237], [3.253, 6.313, 13.147], [3.588, 2.677, 22.096], [5.338, 3.794, 22.377], [0.092, 5.204, 21.895], [5.332, 5.165, 23.846], [0.492, 6.96, 18.997], [7.077, 0.152, 19.711], [7.148, 5.465, 19.742], [7.091, 1.211, 23.486], [7.089, 10.454, 21.904], [8.746, 1.301, 20.014], [1.837, 10.415, 23.858], [5.324, 2.706, 18.248], [7.086, 7.928, 22.087], [5.449, 9.183, 20.095], [1.857, 9.3, 20.223], [8.849, 6.531, 20.18], [1.844, 8.326, 18.375], [3.632, 0.201, 19.732], [0.044, 5.15, 19.688], [1.982, 2.396, 17.915], [3.577, 5.205, 21.895], [8.536, 2.816, 18.53], [8.842, 3.793, 22.38], [8.835, 5.168, 23.847], [1.831, 1.324, 19.732], [5.255, 3.931, 20.233], [8.844, 10.415, 23.856], [5.339, 10.416, 23.86], [5.336, 9.046, 22.387], [3.688, 5.156, 19.814], [3.586, 10.453, 21.903], [7.076, 1.491, 18.079], [0.091, 2.678, 22.097], [3.582, 6.456, 23.48], [1.839, 3.795, 22.383], [0.034, 0.273, 19.762], [0.09, 10.455, 21.899], [0.085, 7.929, 22.09], [5.342, 2.358, 23.906], [1.831, 7.608, 23.91], [8.856, 3.925, 20.266], [3.259, 6.73, 18.517], [5.379, 1.256, 19.945], [3.59, 1.208, 23.486], [7.119, 6.994, 18.344], [5.318, 6.456, 19.945], [1.707, 7.578, 16.428], [1.841, 2.358, 23.914], [5.337, 7.605, 23.908], [9.093, 5.005, 18.137], [3.739, 1.407, 18.069], [7.084, 6.458, 23.476], [1.011, 4.267, 17.971], [7.081, 5.204, 21.891], [5.22, 7.869, 18.496], [8.837, 9.046, 22.383], [0.091, 1.207, 23.487], [3.652, 9.279, 18.26], [9.449, 7.324, 16.562], [9.0, 7.864, 18.676], [7.093, 2.679, 22.093], [8.832, 7.608, 23.907], [8.99, 2.998, 16.339], [1.853, 4.338, 20.335], [1.835, 9.046, 22.384], [3.584, 7.929, 22.096], [5.387, 2.844, 16.237], [3.595, 3.994, 18.135], [1.835, 5.166, 23.857], [8.84, 2.358, 23.913], [8.784, 9.267, 20.188], [0.085, 6.46, 23.48], [10.328, 1.789, 18.192], [0.036, 9.404, 18.259], [9.469, 9.469, 13.911], [7.293, 9.415, 17.942], [1.535, 0.901, 16.6], [6.816, 9.692, 16.035], [8.395, 5.213, 12.308], [10.258, 1.48, 16.055], [4.353, 0.498, 12.04], [6.808, 4.856, 13.48], [6.107, 0.468, 14.821], [2.436, 5.208, 16.717], [9.158, 5.022, 16.195], [6.873, 4.045, 18.324], [4.0, 5.892, 15.821], [5.274, 2.173, 14.537], [4.218, 7.371, 14.636], [4.904, 4.181, 13.295], [9.011, 10.494, 15.538], [2.035, 9.993, 12.168], [0.436, 5.6, 15.421], [5.974, 6.832, 13.457], [7.643, 8.692, 14.27]]}, "structure_after_r2SCAN": {"cell_angstrom": [10.5, 10.5, 29.0], "elements": "O Si O O O Si Si Si Si O O Si O O O O Si O O O O O O Si O Si O O O O O Si O O O O Si O O Si O O Si O Si Si O O O Si Si Si Si O Si Si O Si O O O Si Si O O O O O O O O O O Hf O O O Hf Hf Hf O O O Hf O O O O Hf Hf Hf Hf O Hf Hf O O O O O Hf Hf O O O Hf Hf Hf O O O O O O O Hf O O O O O O O Hf O O Hf Hf Hf O O Hf O O O O Hf O O O O O O Hf O O Sn O O Sn O Sn O Sn O Sc Sn O O Sc Sn O O O O O O", "tags": "10011101111111000001100011010111011110101011100001010001110100000111000122221112212121111111212211222121222122221112111221121212211122112211221211111111111111111111111", "positions_angstrom": [[3.663, 8.989, 13.898], [4.524, 10.298, 5.75], [1.972, 4.996, 6.296], [3.009, 10.401, 9.578], [3.503, 4.742, 10.986], [2.071, 2.437, 14.088], [3.104, 3.962, 6.866], [8.539, 6.277, 11.173], [5.676, 10.21, 11.158], [1.046, 8.662, 10.008], [8.227, 7.623, 12.032], [1.73, 10.055, 10.482], [2.408, 3.113, 15.505], [7.081, 3.396, 10.484], [4.598, 0.019, 7.388], [3.506, 0.895, 5.086], [0.924, 6.164, 6.761], [7.426, 4.479, 6.143], [9.435, 8.549, 8.46], [0.263, 7.799, 13.938], [6.749, 0.9, 11.188], [1.912, 10.171, 6.691], [0.801, 6.593, 8.33], [9.848, 1.529, 6.094], [3.167, 1.168, 13.882], [0.403, 6.874, 15.267], [3.828, 8.836, 5.526], [9.094, 2.082, 11.441], [4.62, 3.964, 6.199], [2.424, 3.519, 12.924], [4.677, 6.686, 9.491], [0.024, 7.644, 9.295], [3.237, 8.404, 8.044], [0.566, 1.869, 13.939], [7.66, 5.084, 15.1], [5.51, 8.258, 16.015], [3.309, 10.262, 13.014], [7.57, 10.186, 7.343], [7.079, 2.718, 13.067], [2.565, 8.672, 6.57], [9.627, 10.103, 12.099], [9.697, 3.078, 6.501], [7.497, 2.278, 11.566], [6.074, 8.938, 12.032], [6.884, 7.929, 12.91], [2.15, 1.126, 5.97], [9.974, 0.565, 7.407], [9.91, 5.659, 6.377], [6.497, 2.114, 6.73], [3.876, 5.402, 9.583], [7.138, 0.727, 6.16], [9.692, 0.689, 10.917], [8.919, 4.444, 6.849], [8.658, 4.427, 8.467], [4.135, 9.626, 8.673], [7.312, 4.519, 9.361], [5.41, 9.621, 9.67], [3.512, 4.687, 12.639], [6.092, 4.233, 8.345], [0.694, 0.796, 10.348], [2.488, 2.455, 6.865], [8.942, 10.105, 8.225], [6.124, 3.7, 6.802], [1.508, 7.546, 6.087], [8.492, 1.073, 5.315], [7.376, 5.965, 10.075], [8.748, 0.203, 9.692], [9.901, 6.651, 10.417], [3.309, 4.565, 8.331], [6.03, 0.002, 5.214], [0.724, 1.404, 5.237], [3.217, 6.088, 13.37], [3.556, 2.158, 21.718], [5.306, 3.275, 22.0], [0.06, 4.685, 21.518], [5.3, 4.646, 23.468], [0.41, 6.552, 18.654], [7.06, -0.387, 19.372], [7.133, 5.048, 19.373], [7.059, 0.692, 23.109], [7.057, 9.935, 21.527], [8.671, 0.839, 19.572], [1.805, 9.896, 23.481], [5.264, 2.293, 17.912], [7.054, 7.409, 21.71], [5.408, 8.685, 19.662], [1.829, 8.835, 19.862], [8.805, 6.093, 19.841], [1.758, 7.91, 18.051], [3.642, -0.282, 19.359], [-0.006, 4.737, 19.353], [1.976, 2.079, 17.698], [3.545, 4.686, 21.518], [8.501, 2.383, 18.152], [8.81, 3.274, 22.002], [8.803, 4.648, 23.47], [1.83, 0.851, 19.405], [5.16, 3.418, 19.87], [8.812, 9.896, 23.479], [5.307, 9.896, 23.482], [5.304, 8.526, 22.01], [3.636, 4.7, 19.493], [3.553, 9.934, 21.526], [7.01, 0.984, 17.545], [0.059, 2.159, 21.72], [3.55, 5.937, 23.103], [1.807, 3.276, 22.006], [0.005, -0.138, 19.419], [0.058, 9.936, 21.522], [0.053, 7.41, 21.713], [5.31, 1.839, 23.529], [1.799, 7.089, 23.533], [8.865, 3.446, 19.898], [3.063, 6.28, 18.312], [5.407, 0.767, 19.538], [3.558, 0.689, 23.109], [7.085, 6.608, 17.992], [5.271, 5.943, 19.51], [1.804, 7.193, 16.023], [1.809, 1.838, 23.536], [5.304, 7.086, 23.531], [9.033, 4.572, 17.836], [3.69, 1.01, 17.755], [7.052, 5.939, 23.098], [0.965, 4.023, 17.499], [7.049, 4.685, 21.514], [5.094, 7.333, 18.01], [8.805, 8.527, 22.006], [0.059, 0.687, 23.11], [3.577, 8.817, 17.868], [9.586, 6.915, 16.236], [8.969, 7.455, 18.31], [7.061, 2.16, 21.715], [8.8, 7.088, 23.53], [9.009, 2.665, 16.0], [1.792, 3.752, 19.901], [1.802, 8.527, 22.006], [3.552, 7.409, 21.719], [5.355, 2.572, 15.938], [3.568, 3.615, 17.773], [1.803, 4.647, 23.48], [8.808, 1.839, 23.536], [8.805, 8.8, 19.865], [0.053, 5.94, 23.103], [10.37, 1.485, 17.899], [0.032, 9.053, 17.882], [9.411, 9.13, 13.702], [7.565, 9.044, 17.618], [1.606, 0.68, 16.265], [6.872, 9.797, 15.927], [8.459, 5.09, 12.257], [10.345, 1.229, 15.707], [4.431, 0.316, 11.971], [6.858, 4.723, 13.419], [6.176, 0.303, 14.456], [2.492, 4.934, 16.439], [9.362, 4.662, 15.936], [6.852, 3.554, 18.038], [4.216, 5.964, 16.035], [5.286, 1.976, 14.211], [4.289, 7.291, 14.653], [4.958, 4.081, 13.151], [9.089, 10.265, 15.284], [2.04, 9.92, 12.072], [0.505, 5.26, 14.939], [5.978, 6.665, 13.34], [7.616, 8.502, 14.247]]}, "run_times": ["melt and quench of 2 cells with the learned potential PET-MAD, 64 runs (167 atoms): 2,119 to 5,516 s each on 4 vCPUs (AMD EPYC, Intel Xeon).", "r²SCAN relaxation, 127 runs (167 atoms): 116 to 1,240 s each on 16 vCPUs (AMD EPYC, Intel Xeon).", "HSE06 single point, 4 runs (167 atoms): 439 to 842 s each on 16 vCPUs (AMD EPYC, Intel Xeon)."]}